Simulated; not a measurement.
{"formula": "Mg2(BO3)F", "space_group": "R-3c", "property": "spin–orbit splittings at the band edges", "method": {"name": "r²SCAN with spin–orbit coupling", "program": "dft", "known_error": "In our tests on 11 semiconductors with no atom heavier than tellurium, r²SCAN's split-off energies were typically 5% under the measured ones (in Carrier and Wei, arXiv:cond-mat/0403409), while its gaps are usually too narrow, and its spin splittings have had only one test against measurement (Sakano et al., arXiv:1205.3005)."}, "notes": ["The bands, and so the gap, were made self-consistent with spin–orbit coupling, with no atom moved.", "The crystal has an inversion, which with time reversal keeps every level twofold, so no band's spins are split.", "Coordinates of k are in the reciprocal axes of the conventional cell.", "The remaining notes are on the crystal's structure and ground state.", "The gap in r²SCAN is typically 20 to 30% too narrow, by our tests."], "structure": {"cell": {"a": 4.969, "c": 31.071}, "sites": [["Mg", "12c", 0, 0, 0.0601], ["B", "6a", 0, 0, 0.25], ["O", "18e", 0.277, 0, 0.25], ["F", "6b", 0, 0, 0]], "relaxed_in": "r²SCAN", "starting_structure": "a calculated one from the Open Quantum Materials Database"}, "values": {"r²SCAN_gap_without_the_coupling_eV": 5.06, "r²SCAN_gap_with_the_coupling_eV": 5.06, "valence_top_at": "near k = (0.33, 0.33, 0.5)", "conduction_bottom_at": "Γ", "valence_spin_splitting_meV": 0, "valence_spin_splitting_coefficient_α_eV_Å": 0, "conduction_spin_splitting_meV": 0, "conduction_spin_splitting_coefficient_α_eV_Å": 0}, "ground_state": {"method": "r²SCAN", "program": "dft", "energy_above_hull_meV_per_atom": 103, "magnetic_order": "none"}, "notes_on_the_results": {"notes": ["Without the coupling, neither edge is a threefold level that lies clear of the other bands, so no split-off energy is given.", "The remaining notes are on the crystal's structure and ground state.", "Another structure of this formula, a measured one (COD 1511118) in space group Pnma, lies 99 meV per atom below the crystal."]}, "run_times": {"this_property": ["r²SCAN+SOC single point with band energies (14 atoms, 49 k-points, with a search for the band edges over many further k-points): 12 s on 16 vCPUs (AMD EPYC)."]}}